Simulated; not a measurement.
{"formula": "Ba2UZrO6", "space_group": "C2/m", "property": "magnetic ground state among collinear orders", "method": {"name": "r²SCAN+U (U = 1 eV on uranium)", "program": "dft", "known_error": "On oxides and halides of Ce and uranium we have tested it on only two measured magnets, which are too few to give its error."}, "notes": ["The moments are spins alone, and a site's is that within a sphere whose radius is about 0.4 of its atom's shortest bond.", "The values with spin–orbit coupling rest on a further run, with no atom moved and the spins started along c. All the others leave it out. A small change in an actinide's spin doesn't show that the coupling matters little.", "The moments on uranium are the spins alone, without the orbital moment, which opposes the spin and is usually as large or larger. The real moments on uranium, and their order, may be quite different, or they may vanish.", "In our tests on UO₂, CeO₂ and CeF₃, the gap in r²SCAN+U was about 1 to 3 eV too narrow (against the measured gaps in Chen and Kaltsoyannis, J. Phys. Chem. C 126, 11426, 2022; Lukens et al., Chemical Science, 2023; and Itoh et al., Journal of Luminescence, 2009).", "With spin–orbit coupling a gap in r²SCAN+U is usually too narrow, so it needn't be nearer the real one than the gap without."], "caution": "Some of these results are doubtful; see the notes after them.", "values": {"magnetic_order": "antiferromagnetic", "kind_of_order_is_decided_in_this_method": true, "net_moment_μB_per_formula_unit": 0.0, "site_moments_μB": {"U": [1.65, -1.65]}, "with_spin_orbit": {"sizes_of_spin_moments_μB": {"U": 1.56}}, "without_it_on_the_same_k_points": {"sizes_of_spin_moments_μB": {"U": 1.65}}, "list_of_orders": [{"order": "the ground state's order (spins opposed in none of the U–U pairs at 6.08 Å, all at 6.12 Å and all at 6.15 Å)", "energy_meV_per_magnetic_atom": -0.7}, {"order": "spins opposed in 2/3 of the U–U pairs at 6.08 Å, none at 6.12 Å and all at 6.15 Å", "energy_meV_per_magnetic_atom": -0.5}, {"order": "spins opposed in 2/3 of the U–U pairs at 6.08 Å, half at 6.12 Å and all at 6.15 Å", "energy_meV_per_magnetic_atom": -0.2}, {"order": "spins opposed in 2/3 of the U–U pairs at 6.08 Å, half at 6.12 Å and none at 6.15 Å", "energy_meV_per_magnetic_atom": 0.0}, {"order": "parallel spins", "energy_meV_per_magnetic_atom": 0}]}, "structure": {"cell": {"a": 10.514, "b": 6.084, "c": 6.154, "beta": 125.23}, "sites": [["Ba", "4i", 0.2481, 0, 0.7424], ["U", "2a", 0, 0, 0], ["Zr", "2d", 0, 0.5, 0.5], ["O", "4i", 0.258, 0, 0.1959], ["O", "8j", 0.0351, 0.2562, 0.2954]], "relaxed_in": "r²SCAN+U (U = 1 eV on uranium)", "starting_structure": "a calculated one from the Alexandria database"}, "ground_state": {"method": "r²SCAN+U", "program": "dft", "energy_above_hull_meV_per_atom": 10}, "notes_on_the_results": {"notes": ["By their coarse meshes of k-points, the list's energies can be several meV off.", "The lowest orders that were compared lie within 1 meV per magnetic atom of each other, so in this method the crystal would order only below about 10 K, if at all, unless other pairs of spins couple more strongly.", "Spins are parallel out to 6.08 Å, and opposed in all of the U–U pairs at 6.12 Å and in all at 6.15 Å. The spins form alternating (001) layers, 5.0 Å apart. With its spins parallel, the net moment is 2.00 μB per formula unit, which counts the spin outside the spheres too.", "This is the lowest state found from seven collinear starts. The list's distances and energies, per U, are from rougher runs with fewer k-points, on the structure relaxed from parallel spins. With the full k-points, and relaxed only where that promised a gain, this state lies 0.7 meV per U below parallel spins. Relaxing this order promised next to no gain, so its structure is the one to which the parallel start relaxed. The list leaves out further states, from 0.0 up.", "The electrons with a U may settle in several states, and this is the lowest that a search found in this cell."]}}